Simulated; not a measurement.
{"formula": "C26H46Si2", "space_group": "P-1", "property": "orbital make-up of the electronic states", "method": {"name": "r²SCAN+rVV10, with Löwdin's projections of the states", "program": "our DFT code", "known_error": "In our tests on 61 crystals, our DFT code and VASP agreed within 0.05 eV on a centre and 1 point on a share nine times in ten, but another choice of orbitals often changes a share by 10 to 60% of itself, and typically moves a centre by 0.1 eV, or by 0.3 for an early metal's d and 0.7 for a metal's p."}, "notes": ["Our DFT code projects the states on free atoms' orbitals, made orthogonal by Löwdin's method, and our own script averages over energy, so counts and shares are approximate.", "A shell's centre is the mean energy of the middle 80% of its filled states, over all its element's atoms, and its marks are the means around their 10% and 90% points. Its count includes its share of the bonds, so a formally empty shell has one too.", "Energies are from the valence-band top, and states are counted down to −12 eV, or −17 for Si 3p and C 2p. A shell may have gaps between its marks, so its centre is a mean and needn't be a level. Weight in a distant band can pull a mark far out, and the centre too.", "The shares of the highest filled and the lowest empty state are means over any states that are degenerate with them. Those within 0.3 eV can differ, since a flatter band nearby can outweigh that state.", "The rest of the states lies in shells that aren't named, such as most elements' outer s, or in no orbital, as between the atoms.", "The remaining notes are on the crystal's structure and ground state.", "In a crystal of molecules, the gap in r²SCAN+rVV10 was typically 35 to 45% narrower than by G₀W₀ in our tests."], "caution": "The crystal's structure or ground state is in some doubt; see the notes after the results.", "values": {"filled_shells": {"Si 3p": {"electrons_per_atom": 1.9, "centre_eV": -4.23, "lower_mark_eV": null, "upper_mark_eV": -1.4}, "C 2p": {"electrons_per_atom": 3.3, "centre_eV": -3.69, "lower_mark_eV": -8.7, "upper_mark_eV": -0.9}, "H 1s": {"electrons_per_atom": 0.7, "centre_eV": -4.56, "lower_mark_eV": -10.7, "upper_mark_eV": -1.5}}, "shares_within_0.3_eV_of_the_valence_band_top_percent": {"C 2p": 92, "H 1s": 5, "Si 3p": 1, "the rest": 2}, "shares_within_0.3_eV_of_the_conduction_band_bottom_percent": {"C 2p": 57, "H 1s": 12, "Si 3p": 8, "the rest": 22}, "shares_of_the_highest_filled_state_percent": {"C 2p": 92, "H 1s": 5, "Si 3p": 1, "the rest": 2}, "shares_of_the_lowest_empty_state_percent": {"C 2p": 62, "Si 3p": 10, "H 1s": 8, "the rest": 19}}, "structure": {"cell": {"a": 6.231, "b": 10.085, "c": 10.513, "alpha": 77.36, "beta": 76.17, "gamma": 79.13}, "sites": [["Si", "2i", 0.2068, 0.2584, 0.4173], ["C", "2i", 0.0104, 0.7183, 0.4296], ["C", "2i", 0.0383, 0.4672, 0.9343], ["C", "2i", 0.0391, 0.437, 0.1774], ["C", "2i", 0.049, 0.7881, 0.9502], ["C", "2i", 0.0774, 0.66, 0.0564], ["C", "2i", 0.1098, 0.3689, 0.2734], ["C", "2i", 0.1861, 0.1317, 0.0435], ["C", "2i", 0.3099, 0.1065, 0.904], ["C", "2i", 0.297, 0.4371, 0.8989], ["C", "2i", 0.2557, 0.0758, 0.3931], ["C", "2i", 0.3988, 0.3548, 0.7867], ["C", "2i", 0.4807, 0.2025, 0.8305], ["C", "2i", 0.4729, 0.3046, 0.4351], ["H", "2i", 0.0259, 0.6157, 0.4069], ["H", "2i", 0.0326, 0.2069, 0.6563], ["H", "2i", 0.0235, 0.6894, 0.1544], ["H", "2i", 0.1157, 0.7647, 0.8504], ["H", "2i", 0.1733, 0.7329, 0.4408], ["H", "2i", 0.1889, 0.1089, 0.8425], ["H", "2i", 0.1704, 0.0328, 0.1109], ["H", "2i", 0.1558, 0.8564, 0.9641], ["H", "2i", 0.1103, 0.0467, 0.3709], ["H", "2i", 0.2829, 0.368, 0.7197], ["H", "2i", 0.2937, 0.0065, 0.4833], ["H", "2i", 0.2865, 0.1832, 0.0845], ["H", "2i", 0.2557, 0.6233, 0.0481], ["H", "2i", 0.4013, 0.0022, 0.9127], ["H", "2i", 0.3554, 0.3854, 0.9899], ["H", "2i", 0.359, 0.536, 0.8704], ["H", "2i", 0.4519, 0.4097, 0.4522], ["H", "2i", 0.3911, 0.7063, 0.6512], ["H", "2i", 0.3987, 0.8053, 0.1063], ["H", "2i", 0.3971, 0.0592, 0.3109], ["H", "2i", 0.5244, 0.236, 0.522], ["H", "2i", 0.4233, 0.8377, 0.2582], ["H", "2i", 0.4552, 0.5997, 0.2741]], "relaxed_in": "r²SCAN+rVV10", "starting_structure": "a measured one from the Crystallography Open Database"}, "ground_state": {"method": "r²SCAN+rVV10", "program": "our DFT code", "energy_above_hull_meV_per_atom": 115, "magnetic_order": "none"}, "notes_on_the_results": {"notes": ["Part of Si 3p lies far down, among the s bands, which pull its lower mark down to −11.6 eV, so that isn't given as a value.", "The remaining notes are on the crystal's structure and ground state.", "The crystal's relaxation moved far from the starting structure.", "Its volume ends 11% smaller and its cell's b ends 8% shorter than in the measured structure from which it began. The calculation leaves out thermal and zero-point expansion."]}, "run_times": {"this_property": ["Our DFT code, r²SCAN+rVV10 single point with density of states (74 atoms, 45 k-points, 360-point k-mesh for the density of states): 2.4 min on 16 vCPUs (AMD EPYC)."]}}